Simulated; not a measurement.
{"formula": "Sr3Au2Ga4", "space_group": "C2/m", "property": "relaxed structure and formation energy", "method": {"name": "r²SCAN", "program": "dft", "known_error": "On alloys and other crystals with few anions or none in our tests, it missed measured formation enthalpies by 0.05 eV per atom and volumes by 1.5% on average. Its competing phases and elements may have used any of our builds. Put on one zero, their energies agreed within 0.13 meV per atom in nine of ten, but about one magnetic run in fifty ended in another state."}, "notes": ["The values with spin–orbit coupling rest on a further run, with no atom moved. All the others leave it out.", "The hull is built from a list of measured and predicted phases of these elements, in the same method. Most of those were relaxed by a learned potential and then loosely by DFT, which in a few left the potential's cell as it was.", "In our tests the cohesive energies of 22 transition metals missed by 0.4 eV per atom on average, and a compound carries its elements' errors in proportion.", "The states at the Fermi level are averaged over about 0.1 eV.", "A label such as Sr1 counts that element's sites, in the structure's order.", "The formation energy is relative to fcc Sr (ferromagnetic in r²SCAN, unlike the real metal; the moments lower that metal by about 8 meV per Sr atom), fcc Au and α-Ga.", "Our list of phases has no other structure of this formula, so none was compared."], "values": {"formation_energy_eV_per_atom": -0.661, "energy_above_hull_meV_per_atom": 23, "cohesive_energy_eV_per_atom": 3.28, "band_gap_eV": 0.0, "states_at_fermi_level_per_eV_per_atom": 0.46, "unenhanced_sommerfeld_coefficient_mJ_per_K2_per_mol_of_atoms": 1.09, "density_g_per_cm3": 6.8, "volume_Å3_per_atom": 25.39, "magnetic_order": "none", "formation_energy_with_spin_orbit_eV_per_atom": -0.671, "band_gap_with_spin_orbit_eV": 0.0, "states_at_fermi_level_with_spin_orbit_per_eV_per_atom": 0.48, "dimensions_of_bonding": 3, "is_polar": false, "nearest_neighbours_Å": {"Ga–Ga": 2.55, "Au–Ga": 2.59, "Sr–Au": 3.33}, "neighbours": {"Sr1": "4 Au at 3.36 Å and 8 Ga (2 at 3.37, 2 at 3.39 and 4 at 3.43 Å)", "Sr2": "4 Au (2 at 3.33, 1 at 3.40 and 1 at 3.50 Å) and 8 Ga at 3.35 to 3.46 Å", "Au": "3 Ga (2 at 2.59 and 1 at 2.63 Å) and 6 Sr at 3.33 to 3.50 Å", "Ga1": "1 Ga at 2.55 Å, 2 Au at 2.59 Å and 6 Sr at 3.36 to 3.43 Å", "Ga2": "2 Ga at 2.55 Å, 1 Au at 2.63 Å and 6 Sr at 3.35 to 3.46 Å"}, "lowest_mixture_of_other_formulas": [{"formula": "SrAuGa", "space_group": "Imm2", "share_of_atoms": 0.667, "formation_energy_eV_per_atom": -0.726, "structure_is_from": "OQMD"}, {"formula": "SrGa2", "space_group": "P6/mmm", "share_of_atoms": 0.333, "formation_energy_eV_per_atom": -0.602, "structure_is_from": "the Materials Project"}], "energy_above_that_mixture_meV_per_atom": 23}, "structure": {"cell": {"a": 11.804, "b": 4.417, "c": 8.99, "beta": 102.82}, "sites": [["Sr", "2a", 0, 0, 0], ["Sr", "4i", 0.3279, 0, 0.336], ["Au", "4i", 0.3891, 0, 0.7237], ["Ga", "4i", 0.0482, 0, 0.3862], ["Ga", "4i", 0.2726, 0, 0.9418]], "relaxed_in": "r²SCAN", "before_relaxation": {"source": "a calculated one from the Alexandria database", "space_group": "C2/m", "cell": {"a": 11.603, "b": 4.573, "c": 9.038, "beta": 107.26}, "sites": [["Sr", "2a", 0, 0, 0], ["Sr", "4i", 0.3239, 0, 0.3434], ["Au", "4i", 0.3962, 0, 0.7277], ["Ga", "4i", 0.0341, 0, 0.3725], ["Ga", "4i", 0.2649, 0, 0.9306]]}}, "notes_on_the_results": {"notes": ["DFT reaches this structure both by itself and after a learned potential has taken the relaxation's first steps. No distortion of lower symmetry was looked for, except any that an order of spins or orbitals brings, so the crystal may be unstable against one.", "The relaxed crystal is itself among the listed phases, one from Alexandria.", "No lower state came from starting with parallel or opposed spins."]}, "run_times": {"relaxation_and_ground_state": ["The learned potential PET-MAD, first guess at the structure, which DFT may not use (9 atoms): 15 s on 4 vCPUs (AMD EPYC).", "r²SCAN single point, 4 runs (9 atoms): from 11 s (160 k-points, light settings) to 19 s (48 k-points, spin-polarised) on 4 vCPUs (AMD EPYC), summing to 58 s.", "r²SCAN single point, 8 runs: from 9 s (9 atoms, 162 k-points, spin-polarised, light settings) to 22 s (18 atoms, 80 k-points, spin-polarised, light settings) on 16 vCPUs (AMD EPYC), summing to 2.0 min.", "r²SCAN relaxation, 3 runs (9 atoms): from 7 s (72 k-points, 4 steps) to 20 s (200 k-points, 8 steps) on 16 vCPUs (AMD EPYC), summing to 45 s.", "r²SCAN single point with band energies (9 atoms, 200 k-points, bands at 264 k-points): 12 s on 16 vCPUs (AMD EPYC).", "r²SCAN single point with density of states (9 atoms, 108 k-points, 864-point k-mesh for the density of states): 11 s on 16 vCPUs (AMD EPYC).", "r²SCAN+SOC single point with density of states (9 atoms, 108 k-points, 864-point k-mesh for the density of states): 45 s on 16 vCPUs (AMD EPYC).", "Together these used 67 vCPU-minutes."]}}